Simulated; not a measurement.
{"material": "Ru(0001) on CeO₂(111) (fluorite structure)", "family": "metal films on oxides and halides", "design": {"metal": "Ru(0001)", "substrate": "CeO2(111)"}, "interface": "Ru(0001) on CeO₂(111) (fluorite structure)", "metal_structure": "hcp", "model": "A clean film on a clean face, at 0 K. It is strained to a common cell with at least six of its atoms to a layer, and never to a smaller one or a multiple of that, even where the two lattices match, so it usually meets the face at many different sites. The work of adhesion is the work to part them, or twice the metal's surface energy if that is less. The contact angle follows from it by the Young–Dupré equation.", "method": "r²SCAN+rVV10 with PAW at 450 eV, in the DFT code. The learned potential PET-MAD searched for the face's reconstruction and the film's placing, and DFT relaxed the lowest that it found, with the ceramic's lower half held and the film's outer layers rigid. There is no dipole correction. Each material's crystal and surface energy, and an insulator's band edges, were calculated once beforehand, and aren't among this design's timed runs.", "check_against_measurements": {"summary": "The work of adhesion was compared with published wetting, mostly read at second hand (Harding 1970, Ogino 1973, Li 1992, Gladkikh 2015, and others). Nearly all is of liquid drops, whose works were divided by 0.78, the median ratio of the liquids' measured tensions to the calculated surface energies. On 46 pairs, changes were 0.73 J/m² off, against 0.84 for predicting none, but changes of substrate alone were no better than predicting none, and Fe, Co and Ni on silica came out about 1 J/m² too low. So the least change is supported only for a change of metal. A single contact angle, fitted to all pairs, does better, at 0.60. Pairs that reacted in the laboratory were left out, though some are allowed here, such as Ti on MgO. The angle was not scored, and the height and the barrier are unchecked. Three pairs that were found later, on Y₂O₃ and BaTiO₃, were missed by 0.4 to 0.6 J/m², and leave those figures nearly as they are. Only 16 of the listed crystals were compared, so the rest are unchecked, as are films of Sb, Bi and compounds.", "properties": {"work of adhesion": {"bar": "missed, with an error in a change of 0.73 J/m² where at most 0.45 was allowed, and 73% of signs right where 80% were needed", "least_change_taken_as_resolved": "0.8 J/m²"}}, "failed": {"a work of adhesion's change between two substrates": "an error in a change of 0.68 J/m², against a bar of 0.45 and 0.60 for predicting no change"}}, "known_limit": "The work to part is the strained film's, while the metal's surface energy is the unstrained one. The contact angle, the cap on the work of adhesion and any interface energy therefore mix the two, and may be biased where the strain changes the film's area by over 5%, as it does in this cell. The size of that bias wasn't calculated.", "warnings": ["A barrier below about 1 eV may be no barrier at all, since r²SCAN's Fermi level stops near its own conduction edge, which lies up to 0.8 eV below HSE06's.", "There is no Hubbard U, and no spin unless the metal is a magnet, so electrons that pass to the oxide's cations are poorly described."], "work_of_adhesion_J_per_m2": 2.16, "work_to_part_J_per_m2": 2.16, "work_to_part_before_sides_relax_J_per_m2": 2.84, "work_to_part_by_PET_MAD_J_per_m2": 1.76, "given_back_as_sides_relax_J_per_m2": {"film": 0.13, "ceramic": 0.54}, "contact_angle_degrees": 109, "metal_surface_energy_J_per_m2": 3.24, "ceramic_surface_energy_mean_of_both_faces_J_per_m2": 1.06, "first_layer_above_highest_ceramic_atom_angstrom": 1.53, "first_layer_to_nearest_ceramic_atom": {"Ru–O": {"least_angstrom": 2.03, "mean_angstrom": 2.21, "film_atoms": 13, "film_atoms_near_the_least": 12, "near_means_within_angstrom": 0.35}, "Ru–Ce": {"least_angstrom": 3.02, "mean_angstrom": 3.24, "film_atoms": 13, "film_atoms_near_the_least": 12, "near_means_within_angstrom": 0.35}}, "in_the_top_angstrom_of_a_cell_of_the_bare_face": "1 O and 1 Ce", "area_angstrom2": 89.1, "film_principal_strains": [0.0435, 0.0435], "angle_as_laid_between_film_shortest_in_plane_bond_and_face_shortest_repeat_degrees": 5.2, "k_mesh": [3, 3, 1], "electron_barrier_with_HSE06_edges_eV": 0.81, "ceramic_HSE06_gap_on_its_mesh_eV": 3.7, "barrier_range_over_the_middle_atoms_eV": 0.39, "barrier_definition": "The bulk's HSE06 conduction edge, lined up on the electrostatic potential at the slab's middle atoms, less the slab's r²SCAN+rVV10 Fermi level. The range is the span of those atoms' line-ups. That span is between single sites of a thin, relaxed slab, and isn't the mean's error. In 173 test designs the innermost atoms alone moved the mean by at most about 0.25 eV.", "bulk_HSE06_and_r2SCAN_edges_seconds_on_16_CPUs": 5, "structure_relaxed_by_PET_MAD": {"cell_angstrom": [[-1.917, 9.959, 0.0], [-7.666, -6.639, 0.0], [0.0, 0.0, 27.143]], "elements": ["O", "O", "O", "O", "O", "O", "O", "Ce", "Ce", "Ce", "Ce", "Ce", "Ce", "Ce", "O", "O", "O", "O", "O", "O", "O", "O", "O", "O", "O", "O", "O", "O", "Ce", "Ce", "Ce", "Ce", "Ce", "Ce", "Ce", "O", "O", "O", "O", "O", "O", "O", "O", "O", "O", "O", "O", "O", "O", "Ce", "Ce", "Ce", "Ce", "Ce", "Ce", "Ce", "O", "O", "O", "O", "O", "O", "O", "Ru", "Ru", "Ru", "Ru", "Ru", "Ru", "Ru", "Ru", "Ru", "Ru", "Ru", "Ru", "Ru", "Ru", "Ru", "Ru", "Ru", "Ru", "Ru", "Ru", "Ru", "Ru", "Ru", "Ru", "Ru", "Ru", "Ru", "Ru", "Ru", "Ru", "Ru", "Ru", "Ru", "Ru", "Ru", "Ru", "Ru", "Ru", "Ru", "Ru", "Ru", "Ru", "Ru", "Ru", "Ru", "Ru", "Ru", "Ru", "Ru", "Ru", "Ru", "Ru"], "positions_angstrom": [[-3.835, 2.213, 5.5], [-1.918, 5.532, 5.5], [-7.668, 2.213, 5.5], [-1.918, -1.107, 5.5], [-7.668, -4.427, 5.5], [-5.751, -1.107, 5.5], [-5.751, 5.532, 5.5], [-5.751, 1.107, 6.263], [-3.835, 4.426, 6.263], [-1.918, 7.746, 6.263], [-3.835, -2.213, 6.263], [-1.918, 1.107, 6.263], [-7.668, -2.213, 6.263], [-7.668, 4.426, 6.263], [-7.668, -0.0, 7.05], [-5.751, 3.319, 7.05], [-3.834, 6.639, 7.05], [-5.751, -3.32, 7.05], [-3.834, -0.0, 7.05], [-1.918, 3.319, 7.05], [-0.001, -0.0, 7.05], [-5.751, 1.106, 8.576], [-3.834, 4.426, 8.576], [-1.918, 7.745, 8.576], [-3.834, -2.214, 8.576], [-1.918, 1.106, 8.576], [-7.668, -2.214, 8.576], [-7.668, 4.426, 8.576], [-7.666, 0.0, 9.373], [-5.75, 3.32, 9.373], [-3.833, 6.639, 9.373], [-5.75, -3.32, 9.373], [-3.833, 0.0, 9.373], [-1.917, 3.32, 9.373], [0.0, 0.0, 9.373], [-3.862, 2.21, 10.212], [-1.914, 5.532, 10.231], [-7.678, 2.218, 10.2], [-1.906, -1.079, 10.212], [-7.655, -4.416, 10.201], [-5.73, -1.13, 10.214], [-5.746, 5.521, 10.2], [-7.569, 0.043, 11.772], [-5.785, 3.326, 11.84], [-3.916, 6.702, 11.768], [-5.736, -3.352, 11.843], [-3.834, 0.003, 11.855], [-1.93, 3.214, 11.773], [0.019, 0.03, 11.842], [-3.836, 2.238, 12.522], [-1.919, 5.536, 12.498], [-7.679, 2.184, 12.53], [-1.902, -1.118, 12.52], [-7.69, -4.4, 12.532], [-5.769, -1.116, 12.523], [-5.719, 5.542, 12.53], [-5.753, 1.203, 13.648], [-3.765, 4.495, 13.312], [-1.898, 7.656, 13.311], [-3.901, -2.25, 13.637], [-1.846, 1.066, 13.655], [-7.759, -2.181, 13.31], [-7.671, 4.43, 13.85], [-15.493, -3.737, 15.432], [-13.928, -1.569, 15.432], [-16.592, -1.297, 15.433], [-9.47, 0.652, 15.294], [-12.316, 0.78, 15.362], [-14.931, 1.045, 15.378], [-10.049, 7.885, 15.294], [-10.681, 3.175, 15.375], [-13.421, 3.332, 15.505], [-16.182, 3.644, 15.361], [-11.765, 5.568, 15.361], [-12.736, -4.175, 15.376], [-11.158, -1.869, 15.296], [-13.976, -3.159, 17.442], [-12.348, -0.849, 17.369], [-15.188, -0.547, 17.442], [-15.657, -5.469, 17.37], [-10.755, 1.452, 17.359], [-13.559, 1.688, 17.448], [-16.378, 1.961, 17.361], [-9.177, 3.736, 17.442], [-11.928, 4.033, 17.448], [-14.771, 4.271, 17.448], [-10.337, 6.347, 17.37], [-13.126, 6.575, 17.362], [-9.586, -1.097, 17.287], [-15.484, -3.818, 19.515], [-13.862, -1.52, 19.515], [-16.663, -1.265, 19.515], [-9.439, 0.523, 19.515], [-12.24, 0.778, 19.515], [-15.041, 1.033, 19.515], [-10.176, 7.928, 19.515], [-10.618, 3.076, 19.515], [-13.419, 3.332, 19.515], [-16.221, 3.587, 19.515], [-11.798, 5.63, 19.515], [-12.682, -4.074, 19.515], [-11.06, -1.776, 19.515], [-14.009, -3.138, 21.643], [-12.387, -0.839, 21.643], [-15.189, -0.584, 21.643], [-15.631, -5.436, 21.643], [-10.766, 1.459, 21.643], [-13.567, 1.714, 21.643], [-16.368, 1.97, 21.643], [-9.144, 3.757, 21.643], [-11.945, 4.013, 21.643], [-14.746, 4.268, 21.643], [-10.323, 6.311, 21.643], [-13.125, 6.566, 21.643], [-9.586, -1.095, 21.643]]}, "structure_relaxed_by_DFT": {"cell_angstrom": [[-1.917, 9.959, 0.0], [-7.666, -6.639, 0.0], [0.0, 0.0, 27.143]], "elements": ["O", "O", "O", "O", "O", "O", "O", "Ce", "Ce", "Ce", "Ce", "Ce", "Ce", "Ce", "O", "O", "O", "O", "O", "O", "O", "O", "O", "O", "O", "O", "O", "O", "Ce", "Ce", "Ce", "Ce", "Ce", "Ce", "Ce", "O", "O", "O", "O", "O", "O", "O", "O", "O", "O", "O", "O", "O", "O", "Ce", "Ce", "Ce", "Ce", "Ce", "Ce", "Ce", "O", "O", "O", "O", "O", "O", "O", "Ru", "Ru", "Ru", "Ru", "Ru", "Ru", "Ru", "Ru", "Ru", "Ru", "Ru", "Ru", "Ru", "Ru", "Ru", "Ru", "Ru", "Ru", "Ru", "Ru", "Ru", "Ru", "Ru", "Ru", "Ru", "Ru", "Ru", "Ru", "Ru", "Ru", "Ru", "Ru", "Ru", "Ru", "Ru", "Ru", "Ru", "Ru", "Ru", "Ru", "Ru", "Ru", "Ru", "Ru", "Ru", "Ru", "Ru", "Ru", "Ru", "Ru", "Ru", "Ru"], "positions_angstrom": [[-3.835, 2.213, 5.5], [-1.918, 5.532, 5.5], [-7.668, 2.213, 5.5], [-1.918, -1.107, 5.5], [-7.668, -4.427, 5.5], [-5.751, -1.107, 5.5], [-5.751, 5.532, 5.5], [-5.751, 1.107, 6.263], [-3.835, 4.426, 6.263], [-1.918, 7.746, 6.263], [-3.835, -2.213, 6.263], [-1.918, 1.107, 6.263], [-7.668, -2.213, 6.263], [-7.668, 4.426, 6.263], [-7.668, -0.0, 7.05], [-5.751, 3.319, 7.05], [-3.834, 6.639, 7.05], [-5.751, -3.32, 7.05], [-3.834, -0.0, 7.05], [-1.918, 3.319, 7.05], [-0.001, -0.0, 7.05], [-5.751, 1.106, 8.576], [-3.834, 4.426, 8.576], [-1.918, 7.745, 8.576], [-3.834, -2.214, 8.576], [-1.918, 1.106, 8.576], [-7.668, -2.214, 8.576], [-7.668, 4.426, 8.576], [-7.666, 0.0, 9.373], [-5.75, 3.32, 9.373], [-3.833, 6.639, 9.373], [-5.75, -3.32, 9.373], [-3.833, 0.0, 9.373], [-1.917, 3.32, 9.373], [0.0, 0.0, 9.373], [-3.863, 2.212, 10.218], [-1.917, 5.533, 10.205], [-7.678, 2.215, 10.216], [-1.904, -1.08, 10.218], [-7.661, -4.418, 10.216], [-5.735, -1.131, 10.218], [-5.747, 5.523, 10.216], [-7.592, 0.026, 11.763], [-5.79, 3.328, 11.844], [-3.893, 6.692, 11.762], [-5.738, -3.357, 11.844], [-3.834, 0.001, 11.842], [-1.934, 3.243, 11.762], [0.025, 0.031, 11.845], [-3.838, 2.242, 12.496], [-1.917, 5.534, 12.467], [-7.678, 2.166, 12.514], [-1.892, -1.117, 12.497], [-7.704, -4.393, 12.514], [-5.773, -1.124, 12.497], [-5.704, 5.548, 12.514], [-5.743, 1.161, 13.632], [-3.768, 4.49, 13.314], [-1.898, 7.658, 13.313], [-3.882, -2.232, 13.629], [-1.878, 1.076, 13.632], [-7.754, -2.186, 13.313], [-7.668, 4.429, 13.848], [-15.485, -3.714, 15.435], [-13.957, -1.586, 15.436], [-16.565, -1.328, 15.436], [-9.457, 0.619, 15.297], [-12.317, 0.783, 15.372], [-14.904, 1.027, 15.377], [-10.075, 7.884, 15.297], [-10.685, 3.186, 15.377], [-13.42, 3.324, 15.48], [-16.17, 3.638, 15.372], [-11.77, 5.549, 15.371], [-12.751, -4.2, 15.376], [-11.141, -1.853, 15.297], [-13.981, -3.162, 17.441], [-12.36, -0.857, 17.366], [-15.188, -0.56, 17.441], [-15.653, -5.461, 17.366], [-10.752, 1.45, 17.35], [-13.548, 1.688, 17.429], [-16.375, 1.951, 17.35], [-9.171, 3.733, 17.442], [-11.938, 4.03, 17.428], [-14.771, 4.254, 17.428], [-10.327, 6.331, 17.366], [-13.13, 6.569, 17.35], [-9.586, -1.102, 17.312], [-15.483, -3.826, 19.453], [-13.861, -1.528, 19.453], [-16.663, -1.273, 19.453], [-9.438, 0.515, 19.453], [-12.24, 0.77, 19.453], [-15.041, 1.025, 19.453], [-10.176, 7.92, 19.453], [-10.618, 3.068, 19.453], [-13.419, 3.324, 19.453], [-16.22, 3.579, 19.453], [-11.797, 5.622, 19.453], [-12.682, -4.082, 19.453], [-11.06, -1.784, 19.453], [-14.009, -3.146, 21.581], [-12.387, -0.847, 21.581], [-15.188, -0.592, 21.581], [-15.631, -5.444, 21.581], [-10.765, 1.451, 21.581], [-13.567, 1.706, 21.581], [-16.368, 1.962, 21.581], [-9.144, 3.749, 21.581], [-11.945, 4.005, 21.581], [-14.746, 4.26, 21.581], [-10.323, 6.303, 21.581], [-13.124, 6.558, 21.581], [-9.586, -1.103, 21.581]]}, "notes_on_the_results": {"warnings": ["The ceramic's top, from which the height is taken, is at its highest O, and 0.60 Å above the bare face's. Of the atoms in its outer 1 Å, 4 of 7 O have risen by 0.39 to 0.60 Å. The rest have kept their heights within 0.1 Å."]}, "run_times": ["search of a film's placings with PET-MAD (115 atoms): 171 s on 16 vCPUs (Intel Xeon).", "r²SCAN+rVV10 relaxation of a slab, 3 runs (63 to 115 atoms): 232 to 4,859 s each on 16 vCPUs (AMD EPYC).", "r²SCAN+rVV10 relaxation of a slab, 2 runs (52 atoms): 56 to 219 s each on 16 vCPUs (AMD EPYC, Intel Xeon).", "r²SCAN+rVV10 levels of a slab (115 atoms): 1,261 s on 16 vCPUs (AMD EPYC)."]}